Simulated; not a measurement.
{"formula": "BaAl4Se7", "space_group": "Pc", "property": "relaxed structure and formation energy", "method": {"name": "r²SCAN+rVV10", "program": "dft", "known_error": "On compounds with a large volume per atom in our tests, it missed measured formation enthalpies by 0.06 eV per atom and volumes by 1.7% on average. Its competing phases and elements may have used any of our builds. Put on one zero, their energies agreed within 0.13 meV per atom in nine of ten, but about one magnetic run in fifty ended in another state."}, "notes": ["A learned potential took the relaxation's first steps, and DFT finished it. No distortion of lower symmetry was looked for, except any that an order of spins or orbitals brings, so the crystal may be unstable against one.", "The hull is built from a list of measured and predicted phases of these elements, in the same method. Most of those were relaxed by a learned potential and then loosely by DFT, which in a few left the potential's cell as it was.", "A label such as Al1 counts that element's sites, in the structure's order.", "The formation energy is relative to bcc Ba, fcc Al and trigonal Se.", "The gap in r²SCAN+rVV10 is typically 20 to 30% too narrow, by our tests."], "structure": {"cell": {"a": 7.652, "b": 6.523, "c": 14.704, "beta": 121.17}, "sites": [["Ba", "2a", 0, 0.1444, 0], ["Al", "2a", 0.0739, 0.3452, 0.3184], ["Al", "2a", 0.3296, 0.1345, 0.8209], ["Al", "2a", 0.559, 0.338, 0.3051], ["Al", "2a", 0.5652, 0.4882, 0.0445], ["Se", "2a", 0.0025, -0.0003, 0.2673], ["Se", "2a", 0.2393, 0.394, 0.5025], ["Se", "2a", 0.2402, 0.4791, 0.739], ["Se", "2a", 0.4703, 0.0125, 0.2253], ["Se", "2a", 0.5596, 0.1358, 0.0061], ["Se", "2a", 0.7481, 0.4745, 0.7401], ["Se", "2a", 0.7788, 0.3522, 0.4913]], "relaxed_in": "r²SCAN+rVV10", "before_relaxation": {"source": "a measured one from the Crystallography Open Database", "space_group": "Pc", "cell": {"a": 7.556, "b": 6.452, "c": 14.574, "beta": 121.23}, "sites": [["Ba", "2a", 0, 0.1407, 0], ["Al", "2a", 0.0733, 0.3463, 0.3164], ["Al", "2a", 0.3305, 0.1349, 0.8208], ["Al", "2a", 0.5577, 0.3379, 0.304], ["Al", "2a", 0.5623, 0.4901, 0.0431], ["Se", "2a", 0.0007, 0.0005, 0.2641], ["Se", "2a", 0.236, 0.3924, 0.5004], ["Se", "2a", 0.2373, 0.4784, 0.7371], ["Se", "2a", 0.472, 0.0114, 0.2268], ["Se", "2a", 0.5533, 0.1367, 0.0043], ["Se", "2a", 0.7458, 0.474, 0.7389], ["Se", "2a", 0.775, 0.353, 0.4914]]}}, "values": {"formation_energy_eV_per_atom": -1.286, "energy_above_hull_meV_per_atom": 14, "cohesive_energy_eV_per_atom": 4.3, "band_gap_eV": 2.89, "gap_is_direct": true, "least_direct_gap_eV": 2.89, "density_g_per_cm3": 4.22, "volume_Å3_per_atom": 26.17, "magnetic_order": "none", "dimensions_of_bonding": 3, "is_polar": true, "nearest_neighbours_Å": {"Al–Se": 2.34, "Ba–Se": 3.42}, "neighbours": {"Ba": "12 Se at 3.42 to 4.24 Å [BaSe₁₂ anticuboctahedron; 1 more Se at 5.06 Å]", "Al1, Al2, Al3 and Al4": "4 Se at 2.34 to 2.47 Å [AlSe₄ tetrahedron, angles 99 to 126°]", "Se1, Se2, Se4 and Se5": "2 Al at 2.34 to 2.37 Å (100 to 103° apart) and 2 Ba (1 at 3.42 to 3.56 and 1 at 3.95 to 4.24 Å)", "Se3 and Se6": "3 Al at 2.42 to 2.47 Å and 1 Ba at 3.88 to 3.92 Å", "Se7": "2 Al at 2.36 and 2.39 Å (102° apart) and 2 Ba at 3.63 and 3.67 Å"}, "shortest_distances_of_other_pairs_Å": {"Al–Al": 3.61}, "lowest_mixture_of_other_formulas": [{"formula": "BaAl2Se4", "space_group": "Cccm", "share_of_atoms": 0.583, "formation_energy_eV_per_atom": -1.517, "structure_is_from": "the Materials Project"}, {"formula": "Al2Se3", "space_group": "Pnma", "share_of_atoms": 0.417, "formation_energy_eV_per_atom": -0.996, "structure_is_by_analogy": true}], "energy_above_that_mixture_meV_per_atom": 14}, "measured": ["Measured at 93 K: a = 7.556 Å, b = 6.452 Å, c = 14.574 Å and β = 121.23° (Mei et al., Dalton Transactions, 2011; COD 7015593). The relaxed volume is 3.4% larger. In the measured cell, the relaxed fractional coordinates put every atom within 0.04 Å of its measured place.", "Measured: volume 25.32 Å³/atom (93 K, diffraction)."], "notes_on_the_results": {"notes": ["Through its 12 Se, Ba shares edges with 2 Ba and 11 Al, and corners with 6 Ba and 4 Al. Through their 4 Se, Al1 and Al3 each share edges with 3 Ba, and corners with 6 Al (Al–Se–Al 100 to 109°). Through its 4 Se, Al2 shares edges with 3 Ba, and corners with 1 Ba and 5 Al (Al–Se–Al 100 to 107°). Through its 4 Se, Al4 shares edges with 2 Ba, and corners with 3 Ba and 5 Al (Al–Se–Al 101 to 109°).", "The Al₂Se₃ in the mixture lies 5 meV per atom below a measured form, which is in space group Cc (COD 2310488).", "Another structure of this formula, one built by analogy with a form of BaAl₄S₇, in space group Pmn2_1, lies 1 meV per atom below the crystal, which counts as a tie, and has nearly the same volume.", "No moments survive from a start with parallel spins.", "The band gap is direct, at the zone-boundary point k = (0, 0.5, 0). Here k is in the reciprocal axes of the conventional cell."]}, "run_times": {"relaxation_and_ground_state": ["The learned potential PET-MAD, first guess at the structure, which DFT may not use (24 atoms): 9 s on 4 vCPUs (AMD EPYC).", "r²SCAN+rVV10 single point, 2 runs (24 atoms): 16 s (18 k-points, spin-polarised) and 22 s (64 k-points) on 16 vCPUs (AMD EPYC).", "r²SCAN+rVV10 relaxation (24 atoms, 18 k-points, 6 steps): 24 s on 16 vCPUs (AMD EPYC).", "r²SCAN+rVV10 single point with band energies, 2 runs (24 atoms, 18 k-points): 11 s (bands at 5 k-points) and 37 s (bands at 55 k-points) on 16 vCPUs (AMD EPYC).", "Together these used 30 vCPU-minutes."]}}